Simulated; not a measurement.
{"material": "amorphous Mg₀.₈Si₀.₂O₀.₇₃N₀.₃₁ on monolayer MoS₂", "family": "amorphous insulators on monolayer channels", "design": {"channel": "MoS2", "host": "Mg", "guest": "Si", "share": 0.2, "nitrogen": 0.3}, "what": "one periodic stack of amorphous Mg₀.₈Si₀.₂O₀.₇₃N₀.₃₁ and monolayer MoS₂, with two interfaces", "formula": "Mg58Mo12H8N24O56S24Si15", "method": "A stack is periodic, with one perfect trigonal prismatic sheet of 12 formula units between the two faces of a film of the insulator. The film was melted and quenched alone by the learned potential PET-MAD, with every mass set to 25 u, and four hydrogens on each face, which extra anions balance (two H₂O in an oxide). Restraints kept it within 21 Å, the anions apart, and each hydrogen on an anion near its face. That potential, with D3's dispersion, laid the sheet on the film and set the stack's height. Then r²SCAN+rVV10 relaxed its atoms for up to about eight steps at Γ, and r²SCAN at one other k-point lined up the sheet and the film's middle by the potentials at their atoms. The insulator's edges are medians over 6 cells of the glass alone, which PET-MAD quenched and r²SCAN relaxed. They are from PBE0 with 1/ε∞ of exact exchange, in one snapshot of PET-MAD's zero-point and 300 K vibrations. The sheet is cut from the 2H crystal, as r²SCAN+rVV10 relaxes that. Its edges are the free sheet's in HSE06, each moved as spin–orbit coupling moves r²SCAN's. The code is our DFT code, but for the crystal, the spin–orbit shifts and the glass's ε∞, which are VASP's.", "check_against_measurements": {"summary": "This method failed its check, against 20 barriers for holes by photoemission on MoS₂ and WS₂ of one or more layers. A change of insulator was 1.31 eV off (root mean square), where 0.5 was allowed and predicting no change gives 1.28. The values were 1.0 eV off, and the worst, one each of TiO₂ and ZnO, 2.5 eV. Three changes of channel on silica were 0.95 eV off, against 0.57. Six conduction edges by internal photoemission were from 0.4 eV too low to 1.4 eV too high. These figures are from before hydrogen was tethered to the anions in the melt. The channel's gap, which the barrier for electrons subtracts, is unchecked, as are the density, the permittivity and the bonds.", "properties": {}}, "caveats": ["The barriers rest on the dipoles of the film's faces, which the potential and the assumed amount of hydrogen set, and the standard errors leave that out. The potential feels no long-range field, and nothing keeps a film unpolarised. So a stack's barriers are for the film's middle, between faces whose own can differ by 2 eV. An insulator that is grown on a sheet may meet it quite differently, and its screening of the sheet's gap isn't included.", "A stack has a gap if r²SCAN gives it over 0.3 eV at its one k-point. The others are averaged in, and the mean is unsound if they are the majority.", "By our own rule, a cell is partly crystallised if its cations' strongest Bragg peak is over half a perfect crystal's. Glassy ones have 0.15 to 0.4 of it, and some lie between.", "The hybrid's gaps of these glasses can miss those of real films by about 2 eV either way. Silica's is 9.9 eV against a measured 8.9 (Afanas'ev and Stesmans, 2000).", "The quick quench leaves defects in some films, such as molecules of water, or silicon with under four anions."], "this_stack": {"electron_barrier_ev": null, "hole_barrier_ev": null, "r2scan_gap_at_one_k_point_ev": 0.089}, "mean_of_all_stacks": {"electron_barrier_ev": null, "hole_barrier_ev": null, "percent_with_a_gap": 31.25}, "partly_crystallised": false, "strongest_bragg_peak_of_the_cations": 0.275, "closest_pair_across_without_hydrogen": {"atoms": "S–Mg", "angstrom": 2.96}, "hydrogens_on_no_anion": 0, "oxygens_with_two_or_more_hydrogens": 0, "silicons_with_under_four_anions": 0, "quench_ps": 15.0, "structure_from_learned_potential": {"lattice_angstrom": [[11.0, 0.0, 0.0], [-5.5, 9.526, 0.0], [0.0, 0.0, 25.076]], "sites_fractional": [["Mo", 0.1664, 0.6618, 0.0544], ["S", 0.8333, 0.3285, 0.9936], ["S", 0.833, 0.327, 0.117], ["Mo", 0.3334, 0.9955, 0.0531], ["S", 0.9995, 0.6628, 0.994], ["S", 0.0015, 0.6634, 0.117], ["Mo", 0.1664, 0.1626, 0.0538], ["S", 0.8335, 0.8256, 0.9921], ["S", 0.8355, 0.8291, 0.1148], ["Mo", 0.332, 0.4958, 0.0557], ["S", 0.0013, 0.1639, 0.991], ["S", 0.0001, 0.1619, 0.1155], ["Mo", 0.4996, 0.829, 0.0532], ["S", 0.1667, 0.4959, 0.9928], ["S", 0.1655, 0.4962, 0.117], ["Mo", 0.5007, 0.3298, 0.055], ["S", 0.1667, 0.9964, 0.9916], ["S", 0.1684, 0.997, 0.1155], ["Mo", 0.6685, 0.6603, 0.0552], ["S", 0.3336, 0.3326, 0.9937], ["S", 0.3321, 0.3284, 0.117], ["Mo", 0.8346, 0.9957, 0.0527], ["S", 0.5023, 0.6602, 0.995], ["S", 0.501, 0.6639, 0.1164], ["Mo", 0.6664, 0.1628, 0.0541], ["S", 0.3311, 0.826, 0.9906], ["S", 0.3341, 0.8301, 0.1156], ["Mo", 0.8332, 0.495, 0.0555], ["S", 0.5007, 0.1641, 0.9921], ["S", 0.499, 0.1608, 0.1162], ["Mo", 0.0017, 0.8295, 0.0543], ["S", 0.6678, 0.495, 0.9929], ["S", 0.6671, 0.4951, 0.1178], ["Mo", 0.0004, 0.3289, 0.0544], ["S", 0.6674, 0.9973, 0.9911], ["S", 0.6664, 0.9957, 0.1147], ["Mg", 0.8666, 0.517, 0.2822], ["Si", 0.4583, 0.1285, 0.6238], ["Mg", 0.562, 0.4147, 0.3095], ["O", 0.658, 0.0226, 0.4321], ["Mg", 0.2606, 0.1772, 0.8141], ["Mg", 0.4551, 0.7456, 0.5692], ["Mg", 0.8067, 0.1829, 0.6336], ["N", 0.8046, 0.9531, 0.2226], ["O", 0.1247, 0.8056, 0.7305], ["Mg", 0.2285, 0.4174, 0.7762], ["N", 0.5633, 0.7115, 0.4337], ["Mg", 0.3183, 0.069, 0.3909], ["O", 0.4559, 0.7435, 0.6513], ["O", 0.12, 0.3238, 0.3349], ["Mg", 0.6824, 0.6996, 0.5758], ["Mg", 0.3549, 0.3528, 0.3844], ["Mg", 0.6767, 0.852, 0.7164], ["N", 0.9346, 0.0895, 0.6026], ["Mg", 0.8835, 0.9652, 0.3274], ["N", 0.1337, 0.8869, 0.3862], ["N", 0.9189, 0.5759, 0.4421], ["O", 0.5507, 0.4475, 0.4709], ["Mg", 0.4782, 0.1371, 0.2929], ["O", 0.8237, 0.9408, 0.8744], ["N", 0.4325, 0.0639, 0.4573], ["N", 0.1183, 0.8949, 0.5151], ["Mg", 0.5477, 0.3431, 0.8316], ["O", 0.6831, 0.5435, 0.8416], ["Si", 0.5879, 0.1344, 0.4265], ["O", 0.3632, 0.2221, 0.3272], ["N", 0.6704, 0.7665, 0.786], ["O", 0.7801, 0.139, 0.535], ["Mg", 0.2403, 0.5846, 0.4968], ["N", 0.66, 0.3335, 0.2619], ["O", 0.7855, 0.2513, 0.7019], ["O", 0.0435, 0.4018, 0.4838], ["O", 0.1362, 0.3529, 0.8495], ["Mg", 0.7465, 0.89, 0.4465], ["Mg", 0.8761, 0.8972, 0.8017], ["O", 0.4335, 0.1565, 0.5614], ["Mg", 0.1137, 0.7687, 0.4523], ["N", 0.1909, 0.6358, 0.4235], ["Mg", 0.6419, 0.2027, 0.5389], ["Si", 0.4954, 0.5653, 0.4707], ["O", 0.8767, 0.0102, 0.7212], ["Mg", 0.6638, 0.3304, 0.7146], ["N", 0.9327, 0.5074, 0.8857], ["O", 0.2163, 0.256, 0.5433], ["Mg", 0.5763, 0.564, 0.7807], ["Mg", 0.3372, 0.7726, 0.8799], ["O", 0.3763, 0.2628, 0.8814], ["O", 0.6079, 0.2393, 0.7868], ["O", 0.6206, 0.4932, 0.7176], ["O", 0.5037, 0.9369, 0.8553], ["N", 0.9606, 0.3901, 0.6152], ["N", 0.8305, 0.5372, 0.6583], ["O", 0.317, 0.9521, 0.2815], ["Mg", 0.4814, 0.9289, 0.6722], ["O", 0.5818, 0.5198, 0.6162], ["O", 0.8316, 0.1837, 0.8363], ["Mg", 0.1886, 0.7327, 0.3515], ["Mg", 0.6713, 0.7226, 0.8657], ["O", 0.0076, 0.7012, 0.3046], ["Mg", 0.6414, 0.6733, 0.3623], ["Si", 0.3258, 0.607, 0.6823], ["O", 0.9921, 0.1705, 0.4216], ["O", 0.6997, 0.2741, 0.4626], ["N", 0.1683, 0.6048, 0.672], ["N", 0.9263, 0.365, 0.3887], ["O", 0.2093, 0.3896, 0.2427], ["Mg", 0.039, 0.7149, 0.6639], ["Mg", 0.7574, 0.3986, 0.3935], ["Si", 0.1491, 0.8582, 0.7957], ["Mg", 0.0744, 0.3043, 0.5778], ["O", 0.8597, 0.8564, 0.3928], ["Si", 0.0054, 0.7724, 0.5589], ["O", 0.0552, 0.0967, 0.797], ["O", 0.8493, 0.1248, 0.333], ["O", 0.9588, 0.3917, 0.2713], ["Si", 0.8165, 0.0166, 0.5524], ["N", 0.3867, 0.3775, 0.788], ["Mg", 0.9341, 0.9458, 0.6553], ["O", 0.0668, 0.2935, 0.7305], ["Mg", 0.1657, 0.6531, 0.7548], ["Mg", 0.3928, 0.2345, 0.4926], ["O", 0.5009, 0.7602, 0.2353], ["O", 0.6181, 0.0172, 0.27], ["Mg", 0.1316, 0.9049, 0.3016], ["Mg", 0.9207, 0.709, 0.375], ["Si", 0.6471, 0.8877, 0.2567], ["Mg", 0.6223, 0.9888, 0.3511], ["O", 0.5965, 0.1081, 0.6178], ["Mg", 0.2498, 0.0141, 0.7072], ["Mg", 0.1609, 0.2906, 0.4689], ["O", 0.7375, 0.5416, 0.3491], ["Mg", 0.3795, 0.4561, 0.5902], ["O", 0.3679, 0.7999, 0.5149], ["N", 0.6045, 0.1798, 0.3615], ["N", 0.0307, 0.6343, 0.5802], ["O", 0.9893, 0.8037, 0.8163], ["N", 0.4375, 0.6482, 0.8717], ["Si", 0.1238, 0.4426, 0.2827], ["O", 0.2504, 0.1879, 0.4345], ["O", 0.4675, 0.2333, 0.671], ["Mg", 0.7642, 0.226, 0.2891], ["Mg", 0.9718, 0.3857, 0.8372], ["Si", 0.8711, 0.4797, 0.6014], ["Mg", 0.2187, 0.245, 0.2869], ["Mg", 0.6963, 0.0178, 0.8761], ["Si", 0.0368, 0.1346, 0.7345], ["Mg", 0.9805, 0.1477, 0.86], ["O", 0.7552, 0.7505, 0.6625], ["O", 0.3279, 0.4701, 0.4496], ["O", 0.4265, 0.8312, 0.3607], ["N", 0.2364, 0.6085, 0.2999], ["Mg", 0.0845, 0.0489, 0.5564], ["O", 0.4959, 0.6019, 0.5346], ["Mg", 0.5022, 0.7906, 0.7981], ["O", 0.1334, 0.0998, 0.6951], ["Mg", 0.3283, 0.9542, 0.5235], ["O", 0.331, 0.6215, 0.7494], ["Si", 0.9718, 0.2487, 0.3693], ["Mg", 0.354, 0.6187, 0.3724], ["Si", 0.7003, 0.5786, 0.6632], ["O", 0.6707, 0.8713, 0.5654], ["N", 0.5623, 0.9534, 0.7428], ["Mg", 0.7608, 0.5177, 0.4967], ["Mg", 0.0498, 0.9859, 0.4338], ["O", 0.3366, 0.9734, 0.6443], ["O", 0.2047, 0.7575, 0.8239], ["Mg", 0.337, 0.4307, 0.8708], ["O", 0.0609, 0.0389, 0.2823], ["Mg", 0.8807, 0.5928, 0.8243], ["Mg", 0.7293, 0.1469, 0.7669], ["O", 0.6836, 0.8414, 0.3141], ["Si", 0.022, 0.5002, 0.4329], ["Mg", 0.4484, 0.8451, 0.4412], ["O", 0.8382, 0.694, 0.5418], ["O", 0.7473, 0.4006, 0.5586], ["N", 0.2389, 0.5289, 0.5742], ["Mg", 0.4108, 0.3601, 0.7068], ["O", 0.8976, 0.9878, 0.5022], ["Mg", 0.858, 0.2262, 0.4652], ["O", 0.334, 0.4652, 0.6697], ["O", 0.9817, 0.4983, 0.7737], ["N", 0.2806, 0.0221, 0.7888], ["N", 0.4543, 0.5154, 0.3315], ["Mg", 0.468, 0.0344, 0.7955], ["Si", 0.12, 0.5501, 0.6068], ["Mg", 0.3797, 0.8193, 0.2774], ["Mg", 0.9746, 0.4051, 0.7044], ["O", 0.0279, 0.8632, 0.6153], ["Mg", 0.3896, 0.5684, 0.2644], ["H", 0.8118, 0.8811, 0.1994], ["H", 0.6551, 0.3343, 0.2211], ["H", 0.8254, 0.034, 0.1976], ["H", 0.0063, 0.0233, 0.2498], ["H", 0.3707, 0.2161, 0.9145], ["H", 0.0195, 0.5796, 0.9052], ["H", 0.8579, 0.4657, 0.9142], ["H", 0.4548, 0.6704, 0.9115]]}, "structure_after_r2scan": {"lattice_angstrom": [[11.0, 0.0, 0.0], [-5.5, 9.526, 0.0], [0.0, 0.0, 25.076]], "sites_fractional": [["Mo", 0.1465, 0.6259, 0.0606], ["S", 0.8129, 0.2935, 0.998], ["S", 0.8121, 0.2914, 0.1226], ["Mo", 0.3131, 0.96, 0.0599], ["S", 0.9801, 0.6275, 1.0], ["S", 0.9802, 0.6266, 0.1233], ["Mo", 0.1463, 0.1257, 0.0606], ["S", 0.8124, 0.7907, 0.9975], ["S", 0.8134, 0.7928, 0.1212], ["Mo", 0.311, 0.4589, 0.0619], ["S", 0.9811, 0.1277, 0.9974], ["S", 0.979, 0.1266, 0.1213], ["Mo", 0.4798, 0.7925, 0.0597], ["S", 0.147, 0.4603, 0.9982], ["S", 0.144, 0.4596, 0.1234], ["Mo", 0.4795, 0.2926, 0.061], ["S", 0.1463, 0.9601, 0.9978], ["S", 0.1475, 0.9598, 0.1228], ["Mo", 0.6466, 0.6247, 0.0608], ["S", 0.312, 0.2942, 0.0], ["S", 0.3123, 0.2916, 0.1237], ["Mo", 0.8126, 0.9592, 0.0588], ["S", 0.4793, 0.6226, 0.0002], ["S", 0.4797, 0.6263, 0.1229], ["Mo", 0.6457, 0.1263, 0.0596], ["S", 0.3122, 0.7919, 0.9969], ["S", 0.3144, 0.7937, 0.1221], ["Mo", 0.8129, 0.4591, 0.0609], ["S", 0.479, 0.1275, 0.9978], ["S", 0.4796, 0.1251, 0.1226], ["Mo", 0.9808, 0.7939, 0.0605], ["S", 0.6462, 0.4584, 0.9984], ["S", 0.6463, 0.459, 0.1232], ["Mo", 0.9797, 0.2942, 0.06], ["S", 0.6462, 0.9598, 0.9967], ["S", 0.646, 0.9597, 0.1209], ["Mg", 0.8749, 0.5246, 0.2807], ["Si", 0.4604, 0.1371, 0.6234], ["Mg", 0.5697, 0.4203, 0.3075], ["O", 0.666, 0.0317, 0.4295], ["Mg", 0.2641, 0.1868, 0.8142], ["Mg", 0.4588, 0.7536, 0.5686], ["Mg", 0.8104, 0.193, 0.6303], ["N", 0.8142, 0.947, 0.2275], ["O", 0.125, 0.8139, 0.7306], ["Mg", 0.2317, 0.4263, 0.7743], ["N", 0.5678, 0.7198, 0.431], ["Mg", 0.3282, 0.0794, 0.3904], ["O", 0.4593, 0.7534, 0.6518], ["O", 0.125, 0.3328, 0.3309], ["Mg", 0.6857, 0.7055, 0.5716], ["Mg", 0.3725, 0.3634, 0.3853], ["Mg", 0.6819, 0.8613, 0.7154], ["N", 0.9389, 0.0999, 0.6001], ["Mg", 0.8874, 0.9715, 0.3221], ["N", 0.1446, 0.8941, 0.3836], ["N", 0.9257, 0.5819, 0.4398], ["O", 0.5554, 0.4555, 0.4669], ["Mg", 0.4846, 0.1438, 0.29], ["O", 0.8295, 0.9495, 0.8762], ["N", 0.4411, 0.0734, 0.457], ["N", 0.1226, 0.9043, 0.5124], ["Mg", 0.5512, 0.3551, 0.8304], ["O", 0.6864, 0.5563, 0.8415], ["Si", 0.5947, 0.1434, 0.4246], ["O", 0.374, 0.2297, 0.3266], ["N", 0.6703, 0.7805, 0.7879], ["O", 0.7807, 0.1459, 0.5337], ["Mg", 0.2482, 0.5923, 0.4955], ["N", 0.6674, 0.3407, 0.259], ["O", 0.7885, 0.2604, 0.6993], ["O", 0.0485, 0.4026, 0.483], ["O", 0.1392, 0.363, 0.8496], ["Mg", 0.7533, 0.8983, 0.4422], ["Mg", 0.8809, 0.9054, 0.8022], ["O", 0.4331, 0.1643, 0.5614], ["Mg", 0.1186, 0.7742, 0.4508], ["N", 0.1971, 0.6404, 0.4223], ["Mg", 0.643, 0.2104, 0.5366], ["Si", 0.5003, 0.5735, 0.4682], ["O", 0.8795, 0.0188, 0.7213], ["Mg", 0.6719, 0.3447, 0.7126], ["N", 0.9299, 0.5097, 0.8863], ["O", 0.2212, 0.2655, 0.5397], ["Mg", 0.5807, 0.5763, 0.7796], ["Mg", 0.338, 0.7778, 0.8798], ["O", 0.3816, 0.2772, 0.8823], ["O", 0.6131, 0.2518, 0.786], ["O", 0.6255, 0.506, 0.7173], ["O", 0.502, 0.9439, 0.8561], ["N", 0.9638, 0.4, 0.6132], ["N", 0.832, 0.5459, 0.6567], ["O", 0.3252, 0.9627, 0.2717], ["Mg", 0.4866, 0.9395, 0.6713], ["O", 0.5851, 0.5335, 0.6159], ["O", 0.8345, 0.1907, 0.8342], ["Mg", 0.1951, 0.7367, 0.3505], ["Mg", 0.6717, 0.7305, 0.867], ["O", 0.0148, 0.7115, 0.3013], ["Mg", 0.648, 0.6794, 0.3605], ["Si", 0.3281, 0.6166, 0.6819], ["O", 0.0006, 0.1749, 0.4171], ["O", 0.7072, 0.2832, 0.4603], ["N", 0.1703, 0.6127, 0.6717], ["N", 0.934, 0.3708, 0.387], ["O", 0.2176, 0.3969, 0.2395], ["Mg", 0.0408, 0.7261, 0.6621], ["Mg", 0.7659, 0.4056, 0.3914], ["Si", 0.1516, 0.8653, 0.7959], ["Mg", 0.0722, 0.3172, 0.5698], ["O", 0.8679, 0.8635, 0.3885], ["Si", 0.0098, 0.782, 0.5564], ["O", 0.0585, 0.1052, 0.7971], ["O", 0.8561, 0.133, 0.3291], ["O", 0.9663, 0.4001, 0.2671], ["Si", 0.8185, 0.0239, 0.5507], ["N", 0.3907, 0.3885, 0.7881], ["Mg", 0.9383, 0.9576, 0.6536], ["O", 0.0675, 0.3012, 0.731], ["Mg", 0.1636, 0.6599, 0.7535], ["Mg", 0.3919, 0.2424, 0.4933], ["O", 0.5079, 0.7662, 0.2324], ["O", 0.6273, 0.0255, 0.2659], ["Mg", 0.144, 0.9149, 0.2984], ["Mg", 0.9281, 0.7168, 0.3722], ["Si", 0.6507, 0.8921, 0.2565], ["Mg", 0.6253, 0.9968, 0.3489], ["O", 0.5973, 0.1143, 0.6167], ["Mg", 0.2515, 0.0221, 0.7077], ["Mg", 0.1661, 0.2973, 0.4649], ["O", 0.7459, 0.5479, 0.3463], ["Mg", 0.3796, 0.4626, 0.5893], ["O", 0.3726, 0.8076, 0.5134], ["N", 0.6101, 0.1867, 0.3592], ["N", 0.0344, 0.6443, 0.5789], ["O", 0.9916, 0.8105, 0.8169], ["N", 0.4425, 0.6581, 0.8761], ["Si", 0.1306, 0.4493, 0.2797], ["O", 0.2581, 0.1949, 0.4324], ["O", 0.4741, 0.2452, 0.6703], ["Mg", 0.7719, 0.2332, 0.2858], ["Mg", 0.974, 0.3941, 0.8358], ["Si", 0.8739, 0.4894, 0.5997], ["Mg", 0.2319, 0.2579, 0.2872], ["Mg", 0.6974, 0.0184, 0.8691], ["Si", 0.0393, 0.1428, 0.7344], ["Mg", 0.9843, 0.1579, 0.8588], ["O", 0.7611, 0.762, 0.6645], ["O", 0.3339, 0.4774, 0.4465], ["O", 0.4276, 0.8407, 0.3581], ["N", 0.243, 0.6157, 0.2968], ["Mg", 0.0871, 0.0582, 0.5547], ["O", 0.4979, 0.6076, 0.532], ["Mg", 0.496, 0.7967, 0.7957], ["O", 0.1363, 0.1085, 0.6951], ["Mg", 0.3321, 0.9615, 0.522], ["O", 0.3328, 0.6319, 0.7497], ["Si", 0.9784, 0.2549, 0.366], ["Mg", 0.3621, 0.6261, 0.3707], ["Si", 0.7045, 0.5906, 0.6625], ["O", 0.6745, 0.8779, 0.5652], ["N", 0.5671, 0.9647, 0.7432], ["Mg", 0.7659, 0.5233, 0.4938], ["Mg", 0.0582, 0.9958, 0.4299], ["O", 0.3394, 0.9829, 0.6456], ["O", 0.2051, 0.7618, 0.8239], ["Mg", 0.3412, 0.4417, 0.8687], ["O", 0.0757, 0.0516, 0.2819], ["Mg", 0.8829, 0.5986, 0.8231], ["Mg", 0.7353, 0.1588, 0.7643], ["O", 0.6804, 0.8482, 0.3154], ["Si", 0.0285, 0.5049, 0.4316], ["Mg", 0.4541, 0.8533, 0.4397], ["O", 0.8428, 0.7018, 0.5387], ["O", 0.7493, 0.4088, 0.5572], ["N", 0.2441, 0.5401, 0.5737], ["Mg", 0.417, 0.3712, 0.706], ["O", 0.898, 0.9972, 0.4994], ["Mg", 0.8603, 0.2266, 0.4624], ["O", 0.3378, 0.4752, 0.6707], ["O", 0.9792, 0.5054, 0.7729], ["N", 0.2835, 0.0299, 0.7898], ["N", 0.4613, 0.5209, 0.3295], ["Mg", 0.4733, 0.0471, 0.796], ["Si", 0.1233, 0.5599, 0.6059], ["Mg", 0.3804, 0.8238, 0.2736], ["Mg", 0.9782, 0.4132, 0.7022], ["O", 0.03, 0.8735, 0.6128], ["Mg", 0.3973, 0.5751, 0.2627], ["H", 0.8219, 0.87, 0.2081], ["H", 0.6636, 0.3433, 0.2183], ["H", 0.8481, 0.029, 0.2018], ["H", 0.0275, 0.0375, 0.2482], ["H", 0.3751, 0.2296, 0.9153], ["H", 0.0125, 0.5886, 0.9057], ["H", 0.8526, 0.4662, 0.914], ["H", 0.4551, 0.6777, 0.9164]]}, "definitions": "The barrier for holes is the channel's valence edge less the insulator's, and that for electrons is the insulator's conduction edge less the channel's. By our own rule, the glass's valence edge passes over one filled level for every 20 anions, which in oxides usually puts it 0.2 to 0.7 eV under the highest, and with nitrogen can put it further. Its conduction edge passes over up to as many empty levels that are spread over fewer than ten atoms.", "notes_on_the_results": {"why_null": "Most of this design's stacks have no gap, so charge can cross their interfaces and pin the line-up. The mean barriers are left null, as are those of each stack with no gap."}, "run_times": ["r²SCAN and HSE06 on the channel in our DFT code, 2 runs (3 to 12 atoms): 8 to 30 s each on 16 vCPUs (AMD EPYC, Intel Xeon).", "melt, quench and vibrations of the glass with PET-MAD, 6 runs (133 atoms): 2,337 to 3,149 s each on 4 vCPUs (AMD EPYC).", "r²SCAN relaxation of the glass in our DFT code, 6 runs (133 atoms): 149 to 361 s each on 16 vCPUs (AMD EPYC, Intel Xeon).", "levels of the glass in our DFT code, once with HSE06 and twice with dielectric-dependent PBE0, 6 runs (133 atoms): 225 to 472 s each on 16 vCPUs (AMD EPYC, Intel Xeon).", "melt and quench of the film with PET-MAD, 16 runs (161 atoms): 2,232 to 3,647 s each on 4 vCPUs (AMD EPYC).", "relaxation of the sheet on the film with PET-MAD and D3, 16 runs (197 atoms): 511 to 706 s each on 4 vCPUs (AMD EPYC).", "r²SCAN+rVV10 relaxation of the stack in our DFT code, 16 runs (197 atoms): 86 to 236 s each on 16 vCPUs (AMD EPYC, Intel Xeon)."]}